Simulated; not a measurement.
{"formula": "Mg3AlSn2", "space_group": "Cmmm", "property": "plasma frequency and Fermi velocity", "method": {"name": "r²SCAN", "program": "The DFT code and BoltzTraP2 26.3.1", "known_error": "In our tests on 28 metals, its plasma frequencies missed the measured ones by 13% in the median and were mostly too high, most of all in the magnets Fe and FeSn, at 1.7 and 2.6 times the measured."}, "notes": ["BoltzTraP2 interpolated the bands from 4986 irreducible k-points. The sums over the Fermi surface are at 300 K, without spin–orbit coupling. The plasma frequency is Drude's, unscreened. All electrons are taken to have one mean free path λ, which isn't calculated. Correlations that make electrons heavier are left out.", "The remaining notes are on the crystal's structure and ground state.", "r²SCAN puts grey tin, the reference for Sn, about 0.1 eV per atom too far below white tin, the metal (against the real difference in Mehl et al., arXiv:2010.07168). So a metal's formation energy can be about 0.1 eV too high for each Sn atom, as our fit to measured intermetallics also finds, with a wide scatter. That changes its energy above the hull only where elemental Sn is a competing phase."], "values": {"plasma_frequency_eV": 8.26, "rms_fermi_velocity_1e5_m_per_s": 12.4, "resistivity_times_mean_free_path_1e-16_ohm_m2": 9.23, "lowest_plasma_frequency_eV": 7.45, "highest_plasma_frequency_eV": 8.82, "resistivity_times_mean_free_path_along_best_axis_1e-16_ohm_m2": 8.37, "resistivity_times_mean_free_path_along_worst_axis_1e-16_ohm_m2": 10.8}, "structure": {"cell": {"a": 4.443, "b": 13.681, "c": 4.295}, "sites": [["Mg", "2a", 0, 0, 0], ["Mg", "4i", 0, 0.3362, 0], ["Al", "2c", 0.5, 0, 0.5], ["Sn", "4j", 0, 0.1568, 0.5]], "relaxed_in": "r²SCAN", "starting_structure": "a calculated one from the Alexandria database"}, "ground_state": {"method": "r²SCAN", "program": "dft", "energy_above_hull_meV_per_atom": 147, "magnetic_order": "none"}, "notes_on_the_results": {"notes": ["The plasma frequency is 8.82 eV along b, 8.45 along a and 7.45 along c, with a root mean square of 8.26. On their own k-mesh, these sums have 0.37 states per eV and atom at the Fermi level.", "The resistivity times λ is 8.37 × 10⁻¹⁶ Ω m² along b, 8.89 along a and 10.8 along c, with a harmonic mean of 9.23."]}, "run_times": {"this_property": ["r²SCAN single point with band energies (6 atoms, 336 k-points, bands at 116 k-points): 22 s on 4 vCPUs (Intel Xeon).", "r²SCAN single point with band energies, 9 runs (6 atoms, 336 k-points): from 5 s (bands at 320 k-points) to 19 s (bands at 2,493 k-points) on 16 vCPUs, summing to 92 s.", "BoltzTraP2, band interpolation and Boltzmann transport, 4 runs (6 atoms, 5 bands): from 10 s (264 irreducible k-points) to 26 s (1,782 irreducible k-points) on 4 vCPUs (AMD EPYC), summing to 57 s.", "BoltzTraP2, band interpolation and Boltzmann transport (6 atoms, 5 bands, 4,986 irreducible k-points): 87 s on 32 vCPUs (AMD EPYC).", "Together these used 76 vCPU-minutes."]}}